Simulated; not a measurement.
{"formula": "BaCuZn", "space_group": "P6_3/mmc", "property": "electric field gradients and quadrupole couplings", "method": {"name": "r²SCAN", "program": "dft", "known_error": "In our tests on 74 crystals, 83 quadrupole couplings of various elements lay typically 10% from the measured ones, and within 25% four times in five, though small ones can be far off."}, "notes": ["The gradients are for atoms at rest. Vzz is the tensor's principal value of largest size. A coupling is the size of eQVzz/h, for the isotope's tabulated quadrupole moment Q (Stone, IAEA, INDC(NDS)-0833, 2021)."], "caution": "Some of these results are doubtful; see the notes after them.", "values": {"sites": {"Ba": {"Vzz_1e21_V_per_m2": -6.68, "asymmetry": 0.0, "isotope": "137Ba", "quadrupole_coupling_size_MHz": 38.1, "highest_NQR_line_MHz": 19.1}, "Cu": {"Vzz_1e21_V_per_m2": 4.15, "asymmetry": 0.0, "Vzz_axis": "along c", "isotope": "63Cu", "quadrupole_coupling_size_MHz": 22.1, "highest_NQR_line_MHz": 11.0}, "Zn": {"Vzz_1e21_V_per_m2": 6.67, "asymmetry": 0.0, "isotope": "67Zn", "quadrupole_coupling_size_MHz": 19.7, "highest_NQR_line_MHz": 5.9}}}, "structure": {"cell": {"a": 4.467, "c": 9.149}, "sites": [["Ba", "2a", 0, 0, 0], ["Cu", "2c", "1/3", "2/3", 0.25], ["Zn", "2d", "1/3", "2/3", 0.75]], "relaxed_in": "r²SCAN", "starting_structure": "a calculated one from the Alexandria database"}, "ground_state": {"method": "r²SCAN", "program": "dft", "energy_above_hull_meV_per_atom": 55, "magnetic_order": "none"}, "notes_on_the_results": {"notes": ["By Löwdin's projections, Cu's d orbitals hold 9.81 electrons, and dxy + dx²−y² − (dxz + dyz)/2 − dz² is −0.01, with z along the axis of Vzz. These counts move charge from anions to cations, so they compare only between sites with like neighbours, and to about 0.03 electron. A positive imbalance makes Vzz more positive, but uneven p orbitals, which aren't counted, often outweigh it.", "At Ba and Zn, a coarser mesh of k-points may change the gradient by up to a quarter, or by 0.04 × 10²¹ V/m² where it is small."]}, "run_times": {"this_property": ["r²SCAN single point with electric field gradients, 2 runs (6 atoms): 12 s (1,372 k-points) and 20 s (2,916 k-points) on 4 vCPUs (AMD EPYC).", "r²SCAN single point (6 atoms, 726 k-points): 26 s on 4 vCPUs (Intel Xeon).", "Together these used 3.9 vCPU-minutes."]}}